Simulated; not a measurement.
{"material": "amorphous SiO₂/largely crystalline HfO₂ with an oxide layer of 75% In and 25% V", "family": "dipole layers between amorphous silica and largely crystalline hafnia", "design": {"dopant": "In", "codopant": "V", "share": 25}, "added_cations_1e14_per_cm2": {"In": 5.44, "V": 1.81}, "method": "Learned potentials made this structure. NEP89 quenched the two films, and PET-MAD relaxed them, and then, with every mass set to 25 u, melted the middle of the stack at 5000 K, held it at 3200 K for 4.5 ps, cooled it to 1400 K in 9 ps and then to 100 K, and relaxed it. r²SCAN at 500 eV (PAW, Γ point, dipole correction) then relaxed it for up to 12 steps, towards 0.12 eV/Å. Atoms tagged 0 stayed where the potentials put them, and those tagged 2 moved as one body. The undoped stacks' and crystalline oxides' values were calculated beforehand in the DFT code, with the same PAW files. A threshold shift is the vacuum step of a blank, which is the same stack with a layer of HfO₂, less this stack's.", "check_against_measurements": "This method missed its check: for six elements, differences between mean shifts were 0.32 V off, where 0.25 was allowed and predicting no change gives 0.44. That supports a large change's direction, and not its size. The other quantities are unchecked. No measured shift was compared for In. No measured shift was compared for V.", "limits": "There is no silicon channel, gate metal or fixed charge, and the layer was put at the interface by hand. The potentials have no explicit long-range electrostatics. PET-MAD's energies favour large dipoles more than r²SCAN's do, so it probably exaggerates differences between layers. The slab's free faces can set its gap. The melt's height is fixed by an assumed volume for each oxide, which the added thickness mostly repeats.", "note": "This is one small glass. Its step scatters from glass to glass by 0.6 to 1.2 V, depending on the layer, so only the mean of many is a prediction. A state's shares are as the DFT code divides it among the atoms, and another division would give other shares.", "zero_of_the_shifts": "The blank only adds HfO₂ to HfO₂, which should shift nothing, yet its vacuum step lies 0.26 ± 0.05 V from that of the stack with no layer, for an unknown cause. So the zero of these shifts is unsure by about that much, and those from the blank were mostly more negative than the measured ones. This layer's mean shift is negative from the blank and positive from the stack with no layer, so the calculation doesn't show which way it moves a threshold.", "threshold_shift_of_all_cells_V": {"mean": -0.093, "standard_error": 0.066, "cells": 123, "mean_from_the_stack_with_no_layer": 0.174}, "r2SCAN": {"vacuum_step_hafnia_less_silica_eV": -1.322, "slab_gap_eV": 2.79, "highest_filled_state_shares": {"O": 0.96, "Si": 0.0, "Hf": 0.04, "In": 0.0, "V": 0.0}, "lowest_empty_state_shares": {"O": 0.27, "Si": 0.01, "Hf": 0.01, "In": 0.01, "V": 0.7}, "threshold_shift_V": 0.775, "largest_force_left_eV_per_angstrom": 0.094, "dopants": {"In": {"effective_coordination_number": 4.36, "oxygen_bond_angstrom": 2.088, "share_of_its_oxygens_on_Si": 0.48, "share_of_its_oxygens_on_Hf": 0.38}, "V": {"effective_coordination_number": 3.88, "oxygen_bond_angstrom": 1.715, "share_of_its_oxygens_on_Si": 0.25, "share_of_its_oxygens_on_Hf": 0.5}}, "Si_O_Si_bridges": 42, "oxygens_on_one_Si": 12, "O_O_bonds": 0}, "structure_from_the_learned_potentials": {"cell_angstrom": [10.5, 10.5, 29.0], "elements": "O O Si Si O O O O O Si O O O Si Si Si O O Si O Si O O Si O Si O Si O O O O O O O Si Si O Si O Si Si Si O O O Si Si O Si O O O O Si O O Si O O O O O O Si O O O O O Si O Hf O O O O Hf Hf Hf O O O O O Hf O Hf O Hf O O O O Hf Hf O O Hf O O O Hf Hf Hf O O O O Hf O O Hf O O Hf Hf O O O O O O O O Hf O Hf O O O O Hf O O O Hf Hf O Hf O O Hf O O In O O In In O O O O O In O O O V O O In In O V", "tags": "0101110001010011111010110011101101100000001000010100000110111011010100112212122211112121211122221212111212221122211211221221111211121221222112121111111111111111111111", "positions_angstrom": [[4.548, 9.423, 6.115], [9.937, 3.551, 9.118], [1.286, 8.733, 8.724], [0.71, 2.624, 9.542], [3.829, 1.634, 10.588], [1.918, 10.335, 12.665], [8.358, 1.677, 8.285], [8.595, 7.397, 7.578], [8.01, 4.345, 7.39], [4.548, 5.833, 10.024], [7.079, 8.586, 5.625], [0.397, 1.921, 10.971], [4.397, 6.359, 8.502], [4.321, 5.8, 7.005], [5.194, 0.601, 10.744], [1.063, 9.385, 11.671], [8.875, 8.47, 9.975], [4.428, 8.115, 12.364], [5.656, 8.293, 11.301], [0.946, 1.65, 8.267], [9.345, 7.232, 9.009], [2.76, 8.645, 8.036], [6.212, 1.295, 9.68], [5.502, 3.785, 14.465], [8.089, 6.135, 5.399], [7.242, 4.876, 6.046], [0.638, 4.309, 12.027], [3.631, 2.903, 9.545], [4.308, 4.851, 17.87], [6.336, 0.711, 5.143], [5.302, 0.711, 12.333], [3.309, 6.158, 11.012], [6.229, 2.314, 7.182], [1.65, 7.899, 12.028], [2.957, 6.411, 13.711], [0.662, 1.818, 6.656], [0.393, 9.435, 6.049], [3.767, 2.085, 8.117], [6.037, 2.273, 5.585], [2.039, 2.406, 6.08], [8.977, 3.139, 7.854], [6.831, 1.205, 8.183], [0.375, 2.762, 12.398], [0.237, 0.528, 5.75], [6.647, 10.227, 7.562], [4.456, 2.57, 5.444], [3.451, 2.866, 6.7], [8.743, 8.609, 11.584], [1.895, 8.942, 5.607], [3.09, 7.139, 12.304], [9.952, 2.892, 6.571], [6.951, 3.549, 5.073], [3.434, 4.455, 6.982], [9.718, 8.455, 5.456], [8.378, 7.651, 5.991], [4.625, 4.174, 9.88], [2.116, 3.446, 9.691], [3.227, 8.516, 6.462], [9.39, 2.634, 13.087], [0.192, 6.202, 15.539], [9.962, 9.654, 11.963], [3.613, 6.975, 6.135], [5.475, 5.277, 15.091], [5.778, 6.798, 10.589], [6.135, 9.835, 6.065], [8.91, 5.902, 9.776], [0.512, 7.299, 8.9], [5.174, 9.519, 10.316], [0.296, 9.447, 7.662], [5.799, 5.492, 6.439], [8.466, 3.602, 14.032], [1.392, 9.583, 10.093], [1.506, 0.144, 22.397], [5.341, 8.898, 21.918], [4.263, 6.903, 19.652], [0.138, 0.147, 23.87], [4.935, 1.576, 18.16], [9.343, 1.893, 23.497], [1.506, 7.144, 22.396], [9.343, 8.892, 23.5], [7.502, 1.791, 17.664], [1.037, 3.158, 17.602], [3.651, 9.424, 19.23], [7.344, 7.008, 16.045], [5.386, 7.146, 23.876], [8.002, 7.024, 18.561], [8.198, 0.143, 23.925], [5.414, 5.162, 19.748], [2.618, 1.894, 22.113], [5.367, 6.263, 16.756], [1.311, 3.881, 20.227], [8.824, 0.206, 20.229], [0.139, 7.146, 23.87], [8.198, 3.644, 23.924], [4.091, 8.892, 23.501], [6.755, 7.144, 22.402], [0.376, 0.884, 15.425], [0.091, 5.399, 21.913], [10.43, 9.711, 16.598], [7.866, 1.894, 22.114], [6.689, 3.504, 20.285], [0.955, 8.634, 17.992], [7.84, 1.869, 19.673], [1.506, 3.644, 22.396], [5.392, 8.756, 19.769], [8.198, 7.143, 23.927], [5.387, 0.145, 23.875], [7.867, 5.395, 22.113], [1.433, 9.149, 15.196], [4.295, 1.592, 20.035], [7.869, 8.893, 22.114], [5.387, 3.645, 23.876], [4.09, 5.393, 23.502], [9.404, 5.573, 18.209], [6.647, 5.516, 18.175], [4.091, 1.892, 23.503], [2.638, 3.929, 18.58], [9.386, 7.345, 20.006], [0.092, 8.898, 21.913], [5.34, 5.398, 21.919], [1.426, 7.253, 20.309], [0.138, 3.645, 23.868], [2.946, 3.644, 23.924], [6.898, 3.286, 13.792], [9.384, 2.98, 19.54], [0.546, 1.831, 19.433], [2.57, 1.856, 19.103], [6.756, 0.143, 22.403], [6.074, 0.249, 20.188], [6.139, 8.2, 17.94], [4.091, 3.598, 20.094], [2.946, 0.143, 23.925], [2.63, 7.71, 18.68], [0.091, 1.898, 21.911], [2.62, 8.894, 22.11], [8.823, 8.843, 17.908], [9.342, 5.393, 23.498], [6.754, 3.644, 22.402], [5.34, 1.899, 21.918], [0.198, 5.685, 19.784], [6.72, 7.083, 20.261], [2.945, 7.143, 23.923], [10.151, 9.304, 19.746], [2.618, 5.394, 22.112], [8.831, 3.554, 15.583], [9.585, 5.474, 11.6], [8.647, 5.133, 13.478], [7.131, 8.751, 11.909], [3.619, 1.756, 12.917], [7.299, 9.102, 16.351], [6.059, 0.154, 15.988], [10.33, 0.506, 18.126], [9.055, 9.012, 15.222], [3.522, 7.284, 16.785], [4.289, 3.555, 13.482], [10.258, 4.438, 16.664], [3.111, 0.838, 14.926], [1.155, 0.068, 20.347], [1.545, 2.187, 13.368], [1.636, 0.339, 14.435], [9.22, 7.342, 12.492], [5.42, 2.844, 15.833], [2.032, 7.129, 15.315], [8.928, 6.936, 14.598], [1.692, 5.737, 18.346], [6.01, 1.608, 16.859]]}, "structure_after_r2SCAN": {"cell_angstrom": [10.5, 10.5, 29.0], "elements": "O O Si Si O O O O O Si O O O Si Si Si O O Si O Si O O Si O Si O Si O O O O O O O Si Si O Si O Si Si Si O O O Si Si O Si O O O O Si O O Si O O O O O O Si O O O O O Si O Hf O O O O Hf Hf Hf O O O O O Hf O Hf O Hf O O O O Hf Hf O O Hf O O O Hf Hf Hf O O O O Hf O O Hf O O Hf Hf O O O O O O O O Hf O Hf O O O O Hf O O O Hf Hf O Hf O O Hf O O In O O In In O O O O O In O O O V O O In In O V", "tags": "0101110001010011111010110011101101100000001000010100000110111011010100112212122211112121211122221212111212221122211211221221111211121221222112121111111111111111111111", "positions_angstrom": [[4.548, 9.423, 6.115], [9.935, 3.521, 9.14], [1.286, 8.733, 8.724], [0.719, 2.596, 9.55], [3.837, 1.589, 10.581], [1.884, 10.134, 12.676], [8.358, 1.677, 8.285], [8.595, 7.397, 7.578], [8.01, 4.345, 7.39], [4.534, 5.785, 10.004], [7.079, 8.586, 5.625], [0.439, 1.813, 10.934], [4.397, 6.359, 8.502], [4.321, 5.8, 7.005], [5.189, 0.548, 10.718], [0.993, 9.233, 11.672], [8.821, 8.41, 9.974], [4.316, 8.071, 12.295], [5.587, 8.246, 11.277], [0.946, 1.65, 8.267], [9.347, 7.206, 9.0], [2.76, 8.645, 8.036], [6.216, 1.261, 9.679], [5.586, 3.594, 14.356], [8.089, 6.135, 5.399], [7.242, 4.876, 6.046], [0.674, 4.164, 12.036], [3.631, 2.87, 9.558], [4.338, 4.545, 17.744], [6.336, 0.711, 5.143], [5.317, 0.601, 12.306], [3.256, 6.087, 10.942], [6.229, 2.314, 7.182], [1.542, 7.724, 11.992], [2.965, 6.26, 13.636], [0.662, 1.818, 6.656], [0.393, 9.435, 6.049], [3.767, 2.085, 8.117], [6.037, 2.273, 5.585], [2.039, 2.406, 6.08], [8.977, 3.139, 7.854], [6.831, 1.205, 8.183], [0.422, 2.609, 12.382], [0.237, 0.528, 5.75], [6.647, 10.227, 7.562], [4.456, 2.57, 5.444], [3.451, 2.866, 6.7], [8.665, 8.494, 11.583], [1.895, 8.942, 5.607], [3.027, 7.03, 12.25], [9.952, 2.892, 6.571], [6.951, 3.549, 5.073], [3.434, 4.455, 6.982], [9.718, 8.455, 5.456], [8.378, 7.651, 5.991], [4.639, 4.135, 9.86], [2.121, 3.422, 9.705], [3.227, 8.516, 6.462], [9.443, 2.408, 13.043], [0.196, 5.962, 15.494], [9.907, 9.505, 11.991], [3.613, 6.975, 6.135], [5.571, 5.077, 14.992], [5.743, 6.74, 10.606], [6.135, 9.835, 6.065], [8.936, 5.851, 9.736], [0.512, 7.299, 8.9], [5.141, 9.47, 10.272], [0.296, 9.447, 7.662], [5.799, 5.492, 6.439], [8.504, 3.394, 13.937], [1.369, 9.525, 10.123], [1.522, -0.178, 22.289], [5.356, 8.576, 21.81], [4.288, 6.593, 19.545], [0.153, -0.174, 23.762], [4.976, 1.388, 18.038], [9.359, 1.572, 23.389], [1.521, 6.822, 22.288], [9.359, 8.57, 23.392], [7.548, 1.377, 17.53], [1.063, 2.852, 17.471], [3.67, 9.118, 19.136], [7.416, 6.735, 16.035], [5.402, 6.825, 23.768], [8.037, 6.709, 18.452], [8.213, -0.178, 23.818], [5.429, 4.845, 19.645], [2.634, 1.572, 22.005], [5.392, 5.992, 16.691], [1.322, 3.555, 20.108], [8.857, -0.102, 20.131], [0.154, 6.825, 23.762], [8.213, 3.323, 23.816], [4.106, 8.571, 23.393], [6.77, 6.822, 22.294], [0.392, 0.627, 15.38], [0.106, 5.078, 21.805], [10.443, 9.429, 16.524], [7.882, 1.572, 22.006], [6.693, 3.168, 20.168], [0.96, 8.318, 17.902], [7.859, 1.539, 19.556], [1.521, 3.322, 22.288], [5.408, 8.45, 19.673], [8.213, 6.821, 23.819], [5.402, -0.176, 23.767], [7.882, 5.073, 22.005], [1.486, 8.911, 15.168], [4.328, 1.315, 19.916], [7.884, 8.572, 22.006], [5.402, 3.324, 23.768], [4.106, 5.072, 23.394], [9.425, 5.243, 18.119], [6.668, 5.219, 18.087], [4.106, 1.571, 23.395], [2.662, 3.612, 18.441], [9.416, 7.016, 19.901], [0.107, 8.576, 21.806], [5.356, 5.077, 21.811], [1.448, 6.939, 20.204], [0.153, 3.324, 23.76], [2.961, 3.323, 23.816], [6.945, 3.13, 13.598], [9.396, 2.645, 19.403], [0.58, 1.514, 19.351], [2.601, 1.537, 18.989], [6.771, -0.179, 22.295], [6.089, -0.062, 20.064], [6.145, 7.906, 17.843], [4.084, 3.312, 19.989], [2.961, -0.178, 23.817], [2.654, 7.418, 18.596], [0.106, 1.577, 21.803], [2.635, 8.572, 22.002], [8.83, 8.557, 17.832], [9.358, 5.072, 23.39], [6.77, 3.323, 22.294], [5.355, 1.578, 21.81], [0.229, 5.362, 19.676], [6.745, 6.784, 20.157], [2.96, 6.822, 23.815], [10.174, 8.979, 19.658], [2.634, 5.072, 22.004], [8.783, 3.324, 15.506], [9.66, 5.357, 11.524], [8.756, 4.92, 13.404], [7.06, 8.688, 11.897], [3.625, 1.604, 12.931], [7.306, 8.839, 16.299], [5.988, -0.17, 15.9], [10.363, 0.207, 18.035], [9.05, 8.771, 15.146], [3.544, 7.01, 16.715], [4.314, 3.403, 13.44], [10.278, 4.142, 16.562], [3.162, 0.631, 14.897], [1.18, -0.259, 20.243], [1.578, 2.011, 13.35], [1.677, 0.101, 14.428], [9.098, 7.181, 12.44], [5.587, 2.589, 15.685], [2.036, 6.865, 15.284], [8.935, 6.693, 14.545], [1.722, 5.423, 18.24], [6.048, 1.309, 16.725]]}, "run_times": ["melt and quench of 2 cells with the learned potential PET-MAD, 64 runs (166 atoms): 2,128 to 5,548 s each on 4 vCPUs (AMD EPYC, Intel Xeon).", "r²SCAN relaxation, 127 runs (166 atoms): 118 to 1,987 s each on 16 vCPUs (AMD EPYC, Intel Xeon).", "HSE06 single point, 4 runs (166 atoms): 522 to 996 s each on 16 vCPUs (AMD EPYC, Intel Xeon)."]}